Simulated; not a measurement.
{"formula": "Sr2ZnSbAs", "space_group": "Cmc2_1", "property": "large polarons", "method": {"name": "r²SCAN+rVV10, by Fröhlich's model and Feynman's solution of it, from the band masses, the Born charges and the vibrations at Γ, with the response to a field in r²SCAN", "program": "dft", "known_error": "In our tests on six simple semiconductors and halides, the electrons' coupling lay within 20% of the value that follows from measurements in five (listed by Devreese, arXiv:cond-mat/0004497) and was half of it in CuCl (whose measured phonon we took from memory), and holes, edges of d or f bands and compounds of Pb, Bi or Po weren't tested."}, "notes": ["Spin–orbit coupling is left out. Where an edge is made of the levels of Sb or As, other than s levels, it can change that carrier's mass severalfold, and the other values change with the mass.", "Masses are in electron masses, at the polar phonons' energy from each band edge, and α is the Fröhlich coupling. The model leaves out short-range forces, which can trap a carrier whatever its α."], "caution": "Some of these results are doubtful; see the notes after them.", "values": {"electron_frohlich_coupling": 0.372, "electron_polaron_binding_meV": 8.0, "electron_polaron_mass_m_e": 0.15, "hole_frohlich_coupling": 0.681, "hole_polaron_binding_meV": 14, "hole_polaron_mass_m_e": 0.38, "mean_longitudinal_polar_phonon_meV": 21}, "structure": {"cell": {"a": 4.46, "b": 16.571, "c": 7.904}, "sites": [["Sr", "4a", 0, 0.0339, 0], ["Sr", "4a", 0, 0.2193, 0.3568], ["Zn", "4a", 0, 0.409, 0.1536], ["Sb", "4a", 0, 0.429, 0.7935], ["As", "4a", 0, 0.1625, 0.728]], "relaxed_in": "r²SCAN+rVV10", "starting_structure": "a calculated one from the Open Quantum Materials Database"}, "ground_state": {"method": "r²SCAN+rVV10", "program": "dft", "energy_above_hull_meV_per_atom": 23, "magnetic_order": "none"}, "notes_on_the_results": {"notes": ["ε∞ is 10.14 and ε₀ is 16.8, and 1/ε∞ − 1/ε₀, as a mean over directions, is 0.0392. The longitudinal polar modes that screen most lie between 16 and 25 meV.", "Electrons, at Γ: the conductivity mass is 0.14, and α uses ⟨√m⟩² = 0.14. Summed over the polar modes, α is 0.37, and with a mean phonon of 21 meV the length √(ħ/2mω) is 35.7 Å. The polaron is bound by 8.0 meV, and its mass is 0.15.", "Holes, at Γ: the conductivity mass is 0.32, and α uses ⟨√m⟩² = 0.45. Summed over the polar modes, α is 0.68, and with a mean phonon of 21 meV the length √(ħ/2mω) is 20.2 Å. The polaron is bound by 14.4 meV, and its mass is 0.38. With the band's anisotropy, the coupling is taken to add to the polaron's mass as α = 0.96 would in a round band. By direction and band, the masses run from about 0.12 to 1.1 or more, so one mass stands for them only roughly.", "With so narrow a calculated gap, ε∞ and a light band's mass can be far off, and the polarons' values with them.", "The remaining notes are on the crystal's structure and ground state.", "In r²SCAN+rVV10, a gap as narrow as this crystal's is often half the real one, or less."]}, "run_times": {"this_property": ["r²SCAN+rVV10 finite-difference Γ-point phonons with their ground state (10 atoms, 160 k-points): 6.2 min on 16 vCPUs (Intel Xeon).", "r²SCAN DFPT permittivity and Born charges with their ground state (10 atoms, 160 k-points, further k-points of its own for the field's response): 45 s on 16 vCPUs (AMD EPYC).", "r²SCAN+rVV10 single point with band energies (10 atoms, 80 k-points, bands at 56 k-points): 7 s on 16 vCPUs (AMD EPYC).", "r²SCAN+rVV10 single point with band energies, 2 runs (10 atoms, 80 k-points): 21 s (bands at 5 k-points) and 21 s (bands at 7 k-points) on 4 vCPUs (Intel Xeon).", "Together these used 1.9 vCPU-hours."]}}